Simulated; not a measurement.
{"formula": "Hf3N4", "space_group": "I-43d", "property": "point defect", "of": {"defect": "Ta on Hf's site"}, "method": {"name": "HSE06 supercell at one k-point, with the atoms held where r²SCAN left them after a search in PBEsol, and corrected for its size", "program": "VASP 6.6.1, with our DFT code for the band gap and the permittivities, and pydefect 0.10.1 for the correction", "known_error": "Twenty donors' levels were 0.13 eV from measured ones on average, but the eight deeper than 0.1 eV were 0.3 off and the worst 1.2."}, "notes": ["Only the nearest neighbours are listed, so longer bonds may be left out.", "A shallow level's depth isn't the hybrid's own, since the model takes its mass and permittivity from the study in r²SCAN.", "The remaining notes are on the crystal's structure and ground state.", "The measured crystal that matches it was made under high pressure, and may be only metastable at normal pressure.", "A real form can lie above another if it is made at high pressure or temperature. DFT can also misrank two forms, as r²SCAN puts rutile above anatase, and hcp Co above bcc.", "The gap in r²SCAN is typically 20 to 30% too narrow, by our tests.", "With spin–orbit coupling a gap in r²SCAN is usually too narrow, so it needn't be nearer the real one than the gap without."], "caution": "The crystal's structure or ground state is in some doubt; see the notes after the results.", "values": {"host_band_gap_eV": 1.95, "stable_charges": [1, 0], "transition_levels": [{"charges": "+1/0", "above_valence_band_eV": 1.95, "below_conduction_band_eV": 0.0, "kind": "shallow donor"}]}, "structure": {"cell": {"a": 6.708}, "sites": [["Hf", "12a", 0.375, 0, 0.25], ["N", "16c", 0.0649, 0.0649, 0.0649]], "relaxed_in": "r²SCAN", "starting_structure": "a measured one from the Crystallography Open Database"}, "ground_state": {"method": "r²SCAN", "program": "our DFT code", "energy_above_hull_meV_per_atom": 87, "magnetic_order": "none"}, "notes_on_the_results": {"notes": ["Charges from +1 to −3 were calculated, in a supercell of 56 atoms whose images lie 9.5 Å apart. There, at one mean-value k-point, away from Γ, VASP relaxed 17 defect structures with PBEsol, and then, with r²SCAN, the best at each charge that the defect held. A relaxation stops, often at its first step in the second functional, once it is predicted to gain under 4 meV more in the first or 8 meV in the second, and that gain is counted. One that runs out of steps may have up to 50 meV left. The size correction (after Kumagai and Oba) uses a static permittivity of 41.", "VASP then ran HSE06 on two of the defect's structures and on the perfect cell, with the atoms held. Those are the states that were stable in r²SCAN or might become so, and the hybrid hasn't tested any other charge. The valence-band top is the perfect cell's highest level, moved by r²SCAN's step from its k-point to the true top, and the gap of 1.9 eV is HSE06's by our DFT code. These values leave out spin–orbit coupling, which narrows the ground state's gap by 0.11 eV.", "As the Fermi level rises through the gap, the defect's charge goes from +1 to 0. (+1/0) is shallow: no deeper state of its electron was found, and a hydrogen-like model with a calculated band mass of 0.43 free-electron masses binds it by under 0.01 eV. No negative state was found to be stable in the gap.", "Counting from the valence-band top, the study from r²SCAN's energies, in the same gap, has (+1/0) shallow, under 0.01 eV from the conduction-band bottom by a hydrogen-like model.", "At a charge of +1, it has 8 N at 2.11 to 2.44 Å, where Hf had 8 N at 2.19 to 2.46 Å.", "Where Ta has a partly filled d or f shell, its levels are less sure, since its structures and spins are r²SCAN's, and a hybrid too can misplace such a shell. At a charge of −1 the extra electrons spread widely from each of the search's usual starting structures that settled in PBEsol, whose conduction band lies too low. So four distorted starting structures were relaxed again at a k-point where that band lies 0.40 eV higher. The lowest structure that kept those electrons localised gave no such state back at the usual k-point, with its atoms held. A DX centre isn't ruled out.", "The remaining notes are on the crystal's structure and ground state.", "The crystal lies 87 meV per atom above another structure of this formula, one from OQMD in space group C2/m."]}, "run_times": {"this_property": ["Our DFT code, HSE06 single point with band energies (14 atoms, 5×5×5 k-mesh, bands at 1 k-point): 54 s on 16 vCPUs (AMD EPYC).", "Our DFT code, r²SCAN single point with band energies (14 atoms, 5×5×5 k-mesh, bands at 4 k-points): 10 s on 4 vCPUs (AMD EPYC).", "Our DFT code, r²SCAN DFPT Γ-point phonons, permittivity and Born charges with their ground state (14 atoms, 6×6×6 k-mesh, further k-points of its own for the field's response): 65 s on 16 vCPUs (AMD EPYC).", "pydefect, finite-size charge corrections, 20 runs: 2 to 3 s each on 4 vCPUs (AMD EPYC), summing to 50 s.", "Its runs, timed or not, include those on the perfect crystal, and the semilocal search for the defect's structures."]}}